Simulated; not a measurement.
{"fragment": "CH3N(CH2)CH2C(CH3)(O)O", "formula": "C5H10NO2", "face": "Cu(111)", "about": "Part of a network of reactions for the thermal atomic layer deposition of Cu on itself. The slab was cut from the crystal at rev-vdW-DF2's lattice (a = 3.608 Å), and is 6.2 Å thick, with its lowest 50% of atoms held. In rev-vdW-DF2's tests of this slab with Cl, CO and an adatom, a finer k-mesh than the energies' moved an energy of adsorption by up to 0.02 eV (1.4%), a wider cell (where the site was the same) by 0.03 eV (2.2%), and more held layers by 0.04 eV (3.0%), where the percentages are of those energies' mean size.", "method": "Plane-wave PAW DFT. rev-vdW-DF2 made the structures and vibrations, from starts that learned potentials proposed, and r²SCAN+rVV10, optB88-vdW and RPBE are single points on those structures. optB88-vdW is close kin to rev-vdW-DF2, so their agreement shows little, and RPBE has no dispersion, so it binds large fragments too weakly. A star marks what is adsorbed. Each fragment is alone in its cell on a clean face, where a film that grows is crowded and rough. Energies are electronic, with no zero-point energy unless they say so. The slab is Cu64, with its lowest 32 atoms held, in a cell of 0.90 nm² by 25 Å, with a dipole correction. Its k-mesh is 2×2 shifted for structures and 4×4 shifted for energies, which are extrapolated from a Gaussian smearing of 0.2 eV. Each energy had a search for lower electronic states. rev-vdW-DF2's also tested for a magnet, and the other methods have spin only where it found one. Free molecules and solids were relaxed in rev-vdW-DF2 too, in cells and meshes of their own, and each method has one cutoff for them and the slab. Atoms count as bonded within 1.22 times the sum of their covalent radii plus 0.1 Å, and hollows of different stacking aren't told apart. Wavenumbers are with the slab held still, so by the reduced mass the stretch of a bond to one of its atoms is too low, by up to about half where that atom is much the lighter.", "search": "The learned potential PET-MAD relaxed 112 starts, which were made by docking it at random sites. It then tried 96 changes to the lowest. Another learned potential relaxed 144 more starts. DFT relaxed 5 of the proposed structures.", "known_errors": ["Against 9 binding energies of H, O and small molecules on Ru, Rh and Ir, derived from measurements, the mean absolute error was 0.33 eV (29% of the mean size) in rev-vdW-DF2, 0.49 (43%) in r²SCAN+rVV10, 0.33 (29%) in optB88-vdW and 0.29 (25%) in RPBE. In rev-vdW-DF2, all of them were too strong. RPBE's error is mostly that of NH₃ and two alkanes, which it binds too weakly or not at all. In rev-vdW-DF2, 7 differences between them of over 0.2 eV (0.61 on average) were 25% off, and 100% had the right sign. So rev-vdW-DF2 missed our pass mark (0.2 eV and 25%, with differences under 50% off and 85% right in sign). Trends between faces are barely tested. No measured case had a halogen, a precursor or a large ligand, or was on Mo or a compound.", "A random 75 early fragments were searched again, about three times as hard and from another seed. In rev-vdW-DF2 that found a state over 0.1 eV lower (3% of a mean formation energy) in 6 of them, by at most 0.8 eV. The larger ones among them had had about 50 to 65 starts on PET-MAD, where later ones have 112."], "first_starts_that_became_something_else_on_PET-MAD": {"cyclo[C(CH3)(O)CH2N(CH3)CH2O]*": 5, "CH3N(CH2)CH2C(CH3)O* + O*": 5, "CH3N(CH2)CH2OC(CH3)O*": 3, "CH3C(O)CH2N(CH3)CH2O*": 2, "others": 4}, "formation_energy_eV": {"reaction": "5 CH4(g) + NH3(g) + 2 H2O(g) → CH3N(CH2)CH2C(CH3)(O)O* + 8.5 H2(g)", "rev-vdW-DF2": 5.63, "r²SCAN+rVV10": 5.86, "optB88-vdW": 5.38, "RPBE": 8.59, "range": "3.21 eV, 50% of their mean size (0.48 eV without RPBE)", "signs": "agree"}, "in_rev-vdW-DF2": {"bonded": "C to 1 Cu; O to 2 Cu (×2)", "bonds_to_the_slab_Å": {"C1–Cu(s)": [2.21], "O17–Cu(s)": [2.0, 2.09], "O18–Cu(s)": [2.0, 2.06]}, "own_bonds_Å": {"C1–N4": 1.36, "N4–C5": 1.44, "N4–C9": 1.45, "C9–C12": 1.57, "C12–C13": 1.53, "C12–O17": 1.41, "C12–O18": 1.41}, "bader_charge_e": -0.92, "bader_charges_e": {"C1": 0.34, "N4": -1.08, "C5": 0.34, "C9": 0.36, "C12": 1.0, "C13": 0.02, "O17": -1.07, "O18": -1.07}, "work_function_eV": {"clean": 5.02, "with_it": 3.77}, "d_band_centre_of_the_bonded_atoms_when_clean_eV": -2.44, "largest_move_of_a_slab_atom_Å": 0.17, "wavenumbers_cm-1": "67 71 79 126 141 165 191 208 209 247 264 342 369 395 444 467 492 558 598 651 773 816 835 852 879 931 1043 1063 1068 1079 1089 1098 1207 1290 1315 1334 1360 1384 1407 1410 1416 1422 1425 1465 2705 2918 2954 2975 2992 3003 3010 3020 3042 3105", "poses_and_their_eV_above_it_on_the_structures_mesh": [["C to 1 Cu; O to 2 Cu (×2)", 0.0], ["C to 1 Cu; O to 2 Cu (×2)", 0.04], ["C to 1 Cu; N to 1 Cu; O to 2 Cu (×2)", 0.1], ["C to 1 Cu; N to 1 Cu; O to 2 Cu (×2)", 0.14], ["C to 2 Cu; N to 1 Cu; O to 2 Cu; O to 1 Cu", 0.3]], "structure_Å": "C1 0.00 0.00 2.37; H2 -0.16 -1.08 2.45; H3 1.03 0.33 2.51; N4 -0.92 0.76 3.03; C5 -2.29 0.30 3.08; H6 -2.83 0.82 3.89; H7 -2.82 0.53 2.12; H8 -2.32 -0.78 3.24; C9 -0.63 2.11 3.45; H10 -1.29 2.33 4.30; H11 0.42 2.15 3.80; C12 -0.80 3.27 2.39; C13 -0.93 4.58 3.18; H14 -0.95 5.41 2.46; H15 -0.06 4.72 3.85; H16 -1.86 4.59 3.76; O17 -1.97 3.04 1.64; O18 0.35 3.33 1.59; Cu(s) -0.17 -0.13 0.17; Cu(s) -1.52 2.01 -0.02; Cu(s) -2.70 4.30 0.14; Cu(s) 1.07 2.09 0.11; Cu(s) -0.09 4.40 -0.04"}, "run_times": ["a search for a fragment's poses with the learned potential PET-MAD (82 atoms): 1,979 s on 16 vCPUs (Intel Xeon).", "relaxations with a learned potential, and not DFT (82 atoms): 65 s on one shared H100.", "rev-vdW-DF2 relaxation of a slab, 6 runs (64 to 82 atoms): 33 to 479 s each on 16 vCPUs (AMD EPYC, Intel Xeon).", "rev-vdW-DF2 single point on a slab, with a search for lower electronic states, 3 runs (64 to 82 atoms): 22 to 416 s each on 16 vCPUs (AMD EPYC).", "r²SCAN+rVV10 single point on a slab, with a search for lower electronic states, 2 runs (64 to 82 atoms): 210 to 297 s each on 16 vCPUs (AMD EPYC).", "optB88-vdW single point on a slab, with a search for lower electronic states, 2 runs (64 to 82 atoms): 73 to 195 s each on 16 vCPUs (Intel Xeon).", "RPBE single point on a slab, with a search for lower electronic states, 2 runs (64 to 82 atoms): 50 to 76 s each on 16 vCPUs (AMD EPYC, Intel Xeon).", "rev-vdW-DF2 force constants of an adsorbate by finite differences in the DFT code, 3 runs (82 atoms): 649 to 2,016 s each on 16 vCPUs (AMD EPYC, Intel Xeon)."]}